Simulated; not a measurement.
{"formula": "Ni3Ge4", "space_group": "C2/m", "property": "Bader charges", "method": {"name": "r²SCAN, with Bader's analysis of the density", "program": "our DFT code", "known_error": "In our tests on over 100 crystals, our DFT code's and VASP's mean charges of an element differed by 0.01 e in the median, and by about 0.3 e at most, in perchlorates, where our DFT code's match a calculation with all the electrons."}, "notes": ["A Bader charge is not an oxidation state: in a salt it's usually smaller, and in an alloy it also counts how the atoms share the space.", "Our own script averages the atoms' charges, and gives any maximum of the density on a bond between two like atoms of a non-metal or metalloid to those atoms.", "Electrons between the atoms, as in an electride, count as an atom's unless the density has a maximum there."], "structure": {"cell": {"a": 11.206, "b": 3.734, "c": 4.819, "beta": 102.93}, "sites": [["Ni", "2a", 0, 0, 0], ["Ni", "4i", 0.2106, 0, 0.3332], ["Ge", "4i", 0.1776, 0, 0.8207], ["Ge", "4i", 0.4341, 0, 0.6801]], "relaxed_in": "r²SCAN", "starting_structure": "a calculated one from the Alexandria database"}, "values": {"mean_charges_e": {"Ni": -0.22, "Ge": 0.17}, "mean_basin_volumes_Å3": {"Ni": 11.8, "Ge": 15.7}}, "ground_state": {"method": "r²SCAN", "program": "our DFT code", "energy_above_hull_meV_per_atom": 37, "magnetic_order": "none"}, "run_times": {"this_property": ["Our DFT code, r²SCAN single point with Bader charges (7 atoms, 1,024 k-points): 14 s on 16 vCPUs (AMD EPYC)."]}}